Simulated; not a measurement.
{"formula": "TiBrCl2", "space_group": "Amm2", "property": "magnetic ground state among collinear orders", "method": {"name": "r²SCAN+U+rVV10 (U = 1.4 eV on Ti)", "program": "dft", "known_error": "On oxides and halides with a U in our tests, it told rightly whether a magnet has a net moment or is an antiferromagnet in 158 of 184, missed measured ordered moments by 0.3 μB on average, and gave an order to 10 of 11 that really have none. Its competing phases and elements may have used any of our builds. Put on one zero, their energies agreed within 0.13 meV per atom in nine of ten, but about one magnetic run in fifty ended in another state."}, "notes": ["The moments are spins alone, and a site's is that within a sphere whose radius is about 0.4 of its atom's shortest bond.", "In our tests on five chlorides and bromides, the gap in r²SCAN with a U was up to 1.5 eV too narrow.", "A U can give moments to a compound with one d electron that really has none, as it does the metal SrVO₃, and VO₂, whose ions really pair."], "caution": "Some of these results are doubtful; see the notes after them.", "structure": {"cell": {"a": 5.979, "b": 11.156, "c": 6.292}, "sites": [["Ti", "4c", 0.2531, 0, 0], ["Br", "4d", 0, 0.1608, 0.1679], ["Cl", "2a", 0, 0, 0.6976], ["Cl", "2b", 0.5, 0, 0.3057], ["Cl", "4e", 0.5, 0.1492, 0.8431]], "relaxed_in": "r²SCAN+U+rVV10 (U = 1.4 eV on Ti)", "starting_structure": "a calculated one from the Open Quantum Materials Database"}, "values": {"magnetic_order": "antiferromagnetic", "kind_of_order_is_decided_in_this_method": true, "net_moment_μB_per_formula_unit": 0.0, "site_moments_μB": {"Ti": [0.75, -0.75]}, "list_of_orders": [{"order": "spins opposed in all of the Ti–Ti pairs at 2.95 Å, all at 3.03 Å, none at 6.29 Å and all at 6.40 Å", "energy_meV_per_magnetic_atom": -139}, {"order": "spins opposed in all of the Ti–Ti pairs at 2.95 Å, all at 3.03 Å, all at 6.29 Å and half at 6.40 Å", "energy_meV_per_magnetic_atom": -139}, {"order": "the ground state's order (spins opposed in all of the Ti–Ti pairs at 2.95 Å, all at 3.03 Å, none at 6.29 Å and none at 6.40 Å)", "energy_meV_per_magnetic_atom": -139}, {"order": "spins opposed in all of the Ti–Ti pairs at 2.95 Å, none at 3.03 Å, all at 6.29 Å and half at 6.40 Å", "energy_meV_per_magnetic_atom": -56}, {"order": "parallel spins", "energy_meV_per_magnetic_atom": 0}]}, "ground_state": {"method": "r²SCAN+U+rVV10", "program": "dft", "energy_above_hull_meV_per_atom": 31}, "notes_on_the_results": {"notes": ["By their coarse meshes of k-points, the list's energies can be several meV off.", "Spins are opposed in all of the Ti–Ti pairs at 2.95 Å and in all at 3.03 Å. The spins form alternating (100) layers, 3.0 Å apart.", "No state is clearly lower than this one, of those found from 24 collinear starts. The list's distances and energies, per Ti, are from rougher runs with fewer k-points, on one structure close to the final one. With the two compared states relaxed and with the full k-points, this state lies 80 meV per Ti below parallel spins. The list leaves out further states, from −53 up.", "Parallel spins gain 158 meV per Ti over the state without moments, to which they first led, when they are relaxed from the opposed order's symmetrised structure, with the net moment held at 2 μB in the primitive cell. That shifts atoms by up to 0.11 Å, and the gain includes any tilts or other moves that come with it. The comparison of the orders is with that state.", "The electrons with a U may settle in several states, and this is the lowest that a search found in this cell. A run that starts from free atoms' orbitals, with high parallel spins, ends instead in a metal. That lies 34 meV per atom above the lowest state that a search of the orbitals finds, with both on a starting guess that a learned potential had relaxed and DFT hadn't."]}}